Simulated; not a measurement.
{"formula": "Ti2Ni2IrCuAl2", "space_group": "P-4m2", "property": "magnetic moments under pressure", "method": {"name": "r²SCAN, from cells of slightly less and more volume with the shape and atoms relaxed, at 0 K", "program": "dft", "known_error": "In our tests of r²SCAN on three strongly magnetic metals, the net moment's fall with pressure was within 12% of the measured one in two of them, but three times too small in YFe₂, and in 29 crystals whose d ln m/d ln V was 1 or more, another meta-GGA found no magnetic order in half, and typically differed by a factor of two in the rest."}, "notes": ["The values leave out spin–orbit coupling."], "caution": "Some of these results are doubtful; see the notes after them.", "structure": {"cell": {"a": 4.195, "c": 6.016}, "sites": [["Ti", "2g", 0, 0.5, 0.2532], ["Ni", "1a", 0, 0, 0], ["Ni", "1c", 0.5, 0.5, 0.5], ["Ir", "1b", 0.5, 0.5, 0], ["Cu", "1d", 0, 0, 0.5], ["Al", "2g", 0, 0.5, 0.7436]], "relaxed_in": "r²SCAN", "starting_structure": "a calculated one from the Open Quantum Materials Database"}, "values": {"log_moment_slope_with_log_volume": null, "hydrostatic_bulk_modulus_GPa": null}, "ground_state": {"method": "r²SCAN", "program": "dft", "energy_above_hull_meV_per_atom": 27, "magnetic_order": "antiferromagnetic", "kind_of_order_is_decided_in_this_method": false}, "notes_on_the_results": {"notes": ["Under pressure the cell's shape doesn't follow smoothly, so the numbers that follow may be far off, and don't count as results. With 2% less and more volume (steps of 0.02 in ln V), and the shape and atoms relaxed, in the same magnetic order, the pressure changes by +3.85 and −3.53 GPa, which is a bulk modulus of 185 GPa. Each 1% of volume changes a by 0.33% and c by 0.35%. The integral of the spin density's size, which is 0.07 μB per atom, changes by −7.48% when squeezed and by +7.11% when stretched, so d ln m/d ln V is 3.65.", "The remaining notes are on the crystal's structure and ground state.", "The magnetic order is undecided, since the lowest states are too close to rank with confidence. DFT often gives a metal weak moments that the real one lacks, so this one's may not be real.", "In its magnetic order, a distortion shifts atoms by up to 0.01 Å, which is averaged out in the structure that is given."]}, "run_times": {"this_property": ["r²SCAN relaxation in a fixed cell, 8 runs (32 atoms, 192 k-points, spin-polarised): from 2.7 min (3 steps) to 8.0 min (4 steps) on 16 vCPUs, summing to 37 min."]}}